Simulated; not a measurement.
{"formula": "Ti6C5", "space_group": "C2/m", "property": "relaxed structure and formation energy", "method": {"name": "r²SCAN", "program": "dft", "known_error": "On alloys and other crystals with few anions or none in our tests, it missed measured formation enthalpies by 0.05 eV per atom and volumes by 1.5% on average. Its competing phases and elements may have used any of our builds. Put on one zero, their energies agreed within 0.13 meV per atom in nine of ten, but about one magnetic run in fifty ended in another state."}, "notes": ["A learned potential took the relaxation's first steps, and DFT finished it. No distortion of lower symmetry was looked for, except any that an order of spins or orbitals brings, so the crystal may be unstable against one.", "The hull is built from a list of measured and predicted phases of these elements, in the same method. Most of those were relaxed by a learned potential and then loosely by DFT, which in a few left the potential's cell as it was.", "In our tests the cohesive energies of 22 transition metals missed by 0.4 eV per atom on average, and a compound carries its elements' errors in proportion.", "The states at the Fermi level are averaged over about 0.1 eV.", "A label such as Ti1 counts that element's sites, in the structure's order.", "The formation energy is relative to ω-Ti (lower in r²SCAN than its usual form) and graphite.", "Our list of phases has no other structure of this formula, so none was compared."], "structure": {"cell": {"a": 5.316, "b": 9.181, "c": 5.313, "beta": 109.61}, "sites": [["Ti", "4i", 0.2369, 0, 0.7637], ["Ti", "8j", 0.2389, 0.1755, 0.2455], ["C", "2a", 0, 0, 0], ["C", "4g", 0, 0.3333, 0], ["C", "4h", 0, 0.1667, 0.5]], "relaxed_in": "r²SCAN", "before_relaxation": {"source": "a calculated one, made by putting other elements into a structure from the Materials Project or the Crystallography Open Database and relaxing it with the learned potential PET-OMat", "space_group": "C2/m", "cell": {"a": 5.337, "b": 9.213, "c": 5.324, "beta": 109.71}, "sites": [["Ti", "4i", 0.2357, 0, 0.7649], ["Ti", "8j", 0.2385, 0.1763, 0.2455], ["C", "2a", 0, 0, 0], ["C", "4g", 0, 0.3341, 0], ["C", "4h", 0, 0.1667, 0.5]]}}, "values": {"formation_energy_eV_per_atom": -0.984, "energy_above_hull_meV_per_atom": 0, "cohesive_energy_eV_per_atom": 7.0, "band_gap_eV": 0.0, "states_at_fermi_level_per_eV_per_atom": 0.27, "unenhanced_sommerfeld_coefficient_mJ_per_K2_per_mol_of_atoms": 0.63, "density_g_per_cm3": 4.72, "volume_Å3_per_atom": 11.1, "magnetic_order": "none", "dimensions_of_bonding": 3, "is_polar": false, "nearest_neighbours_Å": {"Ti–C": 2.06}, "neighbours": {"Ti1": "5 C (1 at 2.06 and 4 at 2.17 Å) and 12 Ti at 2.98 to 3.23 Å", "Ti2": "5 C at 2.07 to 2.20 Å and 12 Ti at 2.97 to 3.23 Å", "C1": "6 Ti (2 at 2.06 and 4 at 2.19 Å)", "C2": "6 Ti (2 at 2.07, 2 at 2.17 and 2 at 2.20 Å)", "C3": "6 Ti (4 at 2.14 and 2 at 2.17 Å)"}, "lowest_mixture_of_other_formulas": [{"formula": "Ti10C9", "space_group": "C2/c", "share_of_atoms": 0.74, "formation_energy_eV_per_atom": -0.982, "structure_is_by_analogy": true}, {"formula": "Ti3C2", "space_group": "Fddd", "share_of_atoms": 0.26, "formation_energy_eV_per_atom": -0.903, "structure_is_from": "Alexandria"}], "energy_above_that_mixture_meV_per_atom": -23}, "notes_on_the_results": {"notes": ["Through its 5 C, each Ti shares edges with 8 Ti, and corners with 9 Ti (Ti–C–Ti 95 to 180°).", "The relaxed crystal is itself among the listed phases, one from Alexandria.", "No lower state came from starting with parallel spins.", "Its electrons could fill whole bands, but these overlap the next by at least 1.55 eV."]}, "run_times": {"relaxation_and_ground_state": ["The learned potential PET-MAD, first guess at the structure, which DFT may not use (11 atoms): 14 s on 4 vCPUs (Intel Xeon).", "r²SCAN single point, 5 runs (11 atoms): from 7 s (256 k-points, light settings) to 24 s (768 k-points) on 4 vCPUs, summing to 72 s.", "r²SCAN relaxation (11 atoms, 288 k-points, 6 steps): 26 s on 4 vCPUs (Intel Xeon 6975P-C).", "r²SCAN single point with band energies (11 atoms, 448 k-points, bands at 498 k-points): 15 s on 16 vCPUs (AMD EPYC).", "Together these used 11 vCPU-minutes."]}}